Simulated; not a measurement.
{"material": "amorphous SiO₂/largely crystalline HfO₂ with an oxide layer of 75% Sr and 25% La", "family": "dipole layers between amorphous silica and largely crystalline hafnia", "design": {"dopant": "La", "codopant": "Sr", "share": 75}, "added_cations_1e14_per_cm2": {"La": 1.81, "Sr": 5.44}, "method": "Learned potentials made this structure. NEP89 quenched the two films, and PET-MAD relaxed them, and then, with every mass set to 25 u, melted the middle of the stack at 5000 K, held it at 3200 K for 4.5 ps, cooled it to 1400 K in 9 ps and then to 100 K, and relaxed it. r²SCAN at 500 eV (PAW, Γ point, dipole correction) then relaxed it for up to 12 steps, towards 0.12 eV/Å. Atoms tagged 0 stayed where the potentials put them, and those tagged 2 moved as one body. The undoped stacks' and crystalline oxides' values were calculated beforehand in the DFT code, with the same PAW files. A threshold shift is the vacuum step of a blank, which is the same stack with a layer of HfO₂, less this stack's.", "check_against_measurements": "This method missed its check: for six elements, differences between mean shifts were 0.32 V off, where 0.25 was allowed and predicting no change gives 0.44. That supports a large change's direction, and not its size. The other quantities are unchecked. Measured with Sr alone, in other stacks: the most negative of five caps of unknown dose (Kirsch et al., Applied Physics Letters, 2008), whose shifts were 0.25 to 0.6 V in size (Sivasubramani et al., VLSI Symposium 2007).", "limits": "There is no silicon channel, gate metal or fixed charge, and the layer was put at the interface by hand. The potentials have no explicit long-range electrostatics. PET-MAD's energies favour large dipoles more than r²SCAN's do, so it probably exaggerates differences between layers. The slab's free faces can set its gap. The melt's height is fixed by an assumed volume for each oxide, which the added thickness mostly repeats.", "note": "This is one small glass. Its step scatters from glass to glass by 0.6 to 1.2 V, depending on the layer, so only the mean of many is a prediction. A state's shares are as the DFT code divides it among the atoms, and another division would give other shares.", "zero_of_the_shifts": "The blank only adds HfO₂ to HfO₂, which should shift nothing, yet its vacuum step lies 0.26 ± 0.05 V from that of the stack with no layer, for an unknown cause. So the zero of these shifts is unsure by about that much, and those from the blank were mostly more negative than the measured ones.", "threshold_shift_of_all_cells_V": {"mean": -1.017, "standard_error": 0.077, "cells": 128, "mean_from_the_stack_with_no_layer": -0.752}, "r2SCAN": {"vacuum_step_hafnia_less_silica_eV": -0.462, "slab_gap_eV": 3.805, "highest_filled_state_shares": {"Si": 0.02, "O": 0.91, "Hf": 0.01, "Sr": 0.02, "La": 0.04}, "lowest_empty_state_shares": {"Si": 0.12, "O": 0.61, "Hf": 0.02, "Sr": 0.23, "La": 0.02}, "threshold_shift_V": -1.144, "largest_force_left_eV_per_angstrom": 0.104, "dopants": {"La": {"effective_coordination_number": 4.93, "oxygen_bond_angstrom": 2.352, "share_of_its_oxygens_on_Si": 0.44, "share_of_its_oxygens_on_Hf": 0.44}, "Sr": {"effective_coordination_number": 5.33, "oxygen_bond_angstrom": 2.552, "share_of_its_oxygens_on_Si": 0.5, "share_of_its_oxygens_on_Hf": 0.5}}, "Si_O_Si_bridges": 43, "oxygens_on_one_Si": 10, "O_O_bonds": 0}, "structure_from_the_learned_potentials": {"cell_angstrom": [10.5, 10.5, 30.0], "elements": "Si Si O O Si O O Si O Si Si Si O O O O Si Si O O O O Si O O O O O Si O Si O O O O O Si O Si O Si O O O O O O O O O Si O Si Si Si Si O Si O O O O O Si Si O O O O O O Si O Hf O Hf O O O O O O O O O Hf O Hf Hf O O O O O O Hf Hf O Hf Hf O O O O O O Hf Hf O Hf Hf Hf O O Hf O Hf O O Hf O Hf O O Hf Hf O Hf O O O O O O Hf O O O O Hf O Hf O O O Sr O O O Sr O Sr O Sr La Sr O O O Sr La", "tags": "01100001000110100010110101011010010101101011100000010111000111101101010122212111112121121221121211112112222111212221222222221211222111221122111111111111111111111", "positions_angstrom": [[4.136, 7.156, 6.693], [2.399, 9.092, 12.95], [10.479, 4.534, 13.54], [8.192, 3.64, 9.011], [0.783, 10.255, 6.345], [3.46, 0.611, 9.377], [5.888, 6.121, 8.912], [9.836, 9.645, 13.338], [10.328, 5.417, 8.29], [1.398, 2.364, 6.839], [1.23, 7.497, 6.264], [7.655, 7.395, 13.521], [0.926, 9.232, 13.638], [1.045, 3.868, 6.415], [2.936, 2.585, 10.878], [9.166, 0.664, 9.21], [3.33, 0.616, 7.77], [4.938, 7.411, 9.308], [6.238, 7.634, 14.101], [4.761, 0.127, 7.23], [1.352, 0.554, 17.014], [7.672, 7.678, 11.86], [5.347, 4.935, 7.89], [2.821, 10.302, 11.889], [4.253, 4.158, 8.799], [8.858, 8.478, 14.056], [7.31, 9.97, 7.446], [1.438, 6.675, 10.15], [9.212, 7.83, 11.293], [4.71, 5.647, 6.574], [8.504, 3.36, 10.576], [0.608, 2.029, 8.22], [0.932, 1.259, 5.71], [1.075, 0.772, 10.493], [3.703, 7.352, 8.252], [3.135, 5.103, 11.146], [5.804, 9.42, 7.514], [7.504, 2.368, 11.314], [9.37, 5.318, 12.74], [8.168, 1.87, 7.065], [10.467, 1.54, 9.62], [9.794, 10.191, 6.941], [2.472, 2.626, 18.177], [9.577, 0.57, 13.916], [2.327, 7.522, 12.392], [0.265, 6.257, 5.821], [1.03, 7.616, 7.894], [5.348, 8.243, 6.446], [2.071, 10.156, 7.363], [5.714, 8.797, 9.018], [7.937, 3.423, 7.438], [10.013, 2.731, 10.614], [8.584, 0.428, 7.688], [2.679, 0.968, 10.714], [3.938, 3.858, 10.432], [2.754, 6.662, 11.072], [6.418, 3.913, 7.261], [10.377, 4.962, 6.728], [2.784, 7.264, 5.836], [4.183, 7.433, 10.733], [10.048, 6.735, 12.19], [6.193, 2.925, 13.629], [5.341, 3.726, 11.17], [0.256, 6.779, 9.059], [6.042, 2.537, 12.11], [9.665, 9.324, 11.728], [2.973, 2.084, 7.14], [9.474, 7.515, 9.733], [0.846, 8.879, 5.494], [8.628, 4.728, 11.44], [8.918, 4.305, 6.483], [2.502, 1.706, 16.757], [3.557, 0.358, 24.442], [10.177, 7.356, 22.978], [6.043, 2.107, 22.678], [8.762, 5.471, 20.348], [6.041, 5.606, 22.686], [4.323, 7.372, 20.744], [2.225, 0.529, 20.158], [6.278, 7.519, 17.052], [10.075, 7.311, 16.64], [6.502, 10.441, 17.33], [0.792, 9.104, 22.686], [9.564, 7.353, 20.779], [0.79, 5.607, 22.692], [1.159, 7.044, 17.84], [1.353, 5.038, 17.262], [2.264, 2.107, 24.07], [6.138, 0.381, 19.175], [8.806, 3.855, 24.447], [8.766, 2.112, 22.483], [1.696, 8.768, 19.077], [10.074, 0.316, 20.829], [3.519, 2.113, 22.486], [7.544, 3.802, 20.598], [10.177, 3.856, 22.975], [3.44, 2.138, 20.279], [4.458, 5.554, 18.77], [0.823, 3.977, 18.916], [8.749, 2.138, 20.29], [6.042, 9.105, 22.683], [7.572, 0.455, 20.599], [10.064, 3.892, 20.843], [3.518, 9.104, 22.49], [3.555, 3.856, 24.445], [8.764, 5.605, 22.49], [2.263, 5.605, 24.075], [3.299, 9.239, 20.289], [7.404, 2.143, 18.736], [8.741, 9.21, 20.381], [2.263, 9.105, 24.074], [0.657, 0.212, 18.86], [8.806, 0.359, 24.437], [8.804, 7.356, 24.448], [7.512, 9.104, 24.071], [9.524, 9.599, 18.553], [10.18, 0.356, 22.97], [6.364, 3.855, 24.496], [3.514, 5.605, 22.488], [7.514, 2.107, 24.067], [3.554, 7.355, 24.443], [4.93, 0.357, 22.972], [6.367, 0.358, 24.496], [1.114, 3.854, 24.502], [3.324, 5.473, 20.424], [7.512, 5.605, 24.073], [9.602, 5.089, 18.59], [6.132, 3.785, 19.082], [1.117, 0.357, 24.496], [1.114, 7.358, 24.506], [6.364, 7.357, 24.499], [2.211, 2.723, 15.526], [4.536, 9.165, 18.737], [4.664, 0.302, 20.835], [4.926, 3.856, 22.971], [8.766, 9.102, 22.488], [4.736, 3.88, 20.818], [1.607, 6.024, 19.62], [0.792, 2.108, 22.683], [4.927, 7.354, 22.972], [7.081, 5.864, 19.238], [5.711, 7.326, 18.907], [6.954, 8.684, 19.691], [2.208, 3.72, 20.451], [10.31, 2.134, 18.893], [0.875, 6.736, 14.691], [6.097, 10.283, 14.654], [3.57, 9.131, 13.998], [6.132, 4.104, 17.107], [3.657, 4.773, 16.593], [8.279, 5.909, 13.846], [8.001, 5.664, 16.775], [5.239, 1.176, 11.788], [0.739, 2.306, 13.749], [4.608, 9.222, 16.18], [8.304, 9.228, 16.469], [4.937, 2.076, 18.97], [3.922, 0.981, 16.502], [2.58, 7.278, 16.491], [6.144, 1.934, 15.805], [5.581, 9.671, 12.708]]}, "structure_after_r2SCAN": {"cell_angstrom": [10.5, 10.5, 30.0], "elements": "Si Si O O Si O O Si O Si Si Si O O O O Si Si O O O O Si O O O O O Si O Si O O O O O Si O Si O Si O O O O O O O O O Si O Si Si Si Si O Si O O O O O Si Si O O O O O O Si O Hf O Hf O O O O O O O O O Hf O Hf Hf O O O O O O Hf Hf O Hf Hf O O O O O O Hf Hf O Hf Hf Hf O O Hf O Hf O O Hf O Hf O O Hf Hf O Hf O O O O O O Hf O O O O Hf O Hf O O O Sr O O O Sr O Sr O Sr La Sr O O O Sr La", "tags": "01100001000110100010110101011010010101101011100000010111000111101101010122212111112121121221121211112112222111212221222222221211222111221122111111111111111111111", "positions_angstrom": [[4.136, 7.156, 6.693], [2.484, 9.116, 12.928], [10.449, 4.54, 13.603], [8.192, 3.64, 9.011], [0.783, 10.255, 6.345], [3.46, 0.611, 9.377], [5.888, 6.121, 8.912], [9.94, 9.656, 13.344], [10.328, 5.417, 8.29], [1.398, 2.364, 6.839], [1.23, 7.497, 6.264], [7.716, 7.462, 13.488], [1.028, 9.296, 13.652], [1.045, 3.868, 6.415], [2.955, 2.598, 10.824], [9.166, 0.664, 9.21], [3.33, 0.616, 7.77], [4.938, 7.411, 9.308], [6.334, 7.771, 14.111], [4.761, 0.127, 7.23], [1.248, 1.322, 16.752], [7.735, 7.747, 11.833], [5.347, 4.935, 7.89], [2.86, 10.294, 11.83], [4.253, 4.158, 8.799], [8.954, 8.484, 14.02], [7.31, 9.97, 7.446], [1.442, 6.692, 10.147], [9.288, 7.856, 11.3], [4.71, 5.647, 6.574], [8.52, 3.373, 10.574], [0.608, 2.029, 8.22], [0.932, 1.259, 5.71], [1.081, 0.762, 10.464], [3.703, 7.352, 8.252], [3.121, 5.112, 11.142], [5.804, 9.42, 7.514], [7.49, 2.374, 11.262], [9.38, 5.324, 12.75], [8.168, 1.87, 7.065], [10.468, 1.541, 9.622], [9.794, 10.191, 6.941], [2.492, 3.136, 18.147], [9.585, 0.533, 14.004], [2.352, 7.536, 12.406], [0.265, 6.257, 5.821], [1.03, 7.616, 7.894], [5.348, 8.243, 6.446], [2.071, 10.156, 7.363], [5.714, 8.797, 9.018], [7.937, 3.423, 7.438], [10.022, 2.747, 10.586], [8.584, 0.428, 7.688], [2.672, 0.988, 10.708], [3.938, 3.876, 10.431], [2.753, 6.671, 11.081], [6.418, 3.913, 7.261], [10.377, 4.962, 6.728], [2.784, 7.264, 5.836], [4.183, 7.434, 10.726], [10.088, 6.725, 12.18], [6.392, 3.215, 13.569], [5.356, 3.809, 11.146], [0.256, 6.779, 9.059], [6.089, 2.684, 12.123], [9.787, 9.341, 11.729], [2.973, 2.084, 7.14], [9.491, 7.538, 9.73], [0.846, 8.879, 5.494], [8.641, 4.735, 11.445], [8.918, 4.305, 6.483], [2.606, 2.296, 16.714], [3.565, 0.909, 24.321], [10.185, 7.907, 22.857], [6.051, 2.657, 22.557], [8.779, 6.02, 20.235], [6.049, 6.156, 22.564], [4.322, 7.92, 20.631], [2.231, 1.082, 20.019], [6.176, 7.984, 16.995], [10.114, 7.813, 16.557], [6.554, 10.947, 17.246], [0.8, 9.655, 22.565], [9.603, 7.904, 20.647], [0.798, 6.158, 22.571], [1.194, 7.641, 17.746], [1.358, 5.567, 17.105], [2.272, 2.658, 23.949], [6.165, 0.906, 19.078], [8.814, 4.406, 24.326], [8.774, 2.662, 22.362], [1.722, 9.374, 18.893], [10.116, 0.875, 20.672], [3.527, 2.664, 22.365], [7.556, 4.343, 20.499], [10.185, 4.407, 22.854], [3.447, 2.691, 20.165], [4.483, 6.076, 18.688], [0.835, 4.545, 18.799], [8.762, 2.69, 20.175], [6.05, 9.656, 22.562], [7.606, 0.989, 20.492], [10.078, 4.447, 20.72], [3.526, 9.655, 22.369], [3.563, 4.406, 24.324], [8.772, 6.156, 22.369], [2.271, 6.156, 23.954], [3.301, 9.808, 20.184], [7.421, 2.678, 18.634], [8.794, 9.76, 20.242], [2.271, 9.655, 23.952], [0.666, 0.821, 18.698], [8.814, 0.909, 24.316], [8.812, 7.907, 24.327], [7.52, 9.655, 23.95], [9.562, 10.183, 18.395], [10.188, 0.907, 22.849], [6.372, 4.406, 24.375], [3.522, 6.156, 22.367], [7.522, 2.658, 23.946], [3.562, 7.906, 24.322], [4.938, 0.907, 22.851], [6.375, 0.909, 24.375], [1.122, 4.405, 24.381], [3.326, 6.011, 20.318], [7.52, 6.155, 23.952], [9.587, 5.608, 18.47], [6.143, 4.318, 18.998], [1.125, 0.908, 24.375], [1.122, 7.909, 24.385], [6.372, 7.907, 24.378], [2.541, 3.359, 15.493], [4.559, 9.694, 18.664], [4.664, 0.844, 20.717], [4.934, 4.406, 22.85], [8.774, 9.653, 22.367], [4.744, 4.424, 20.703], [1.619, 6.578, 19.482], [0.8, 2.659, 22.562], [4.935, 7.905, 22.851], [7.09, 6.402, 19.156], [5.716, 7.862, 18.88], [7.01, 9.218, 19.575], [2.214, 4.281, 20.351], [10.303, 2.714, 18.749], [0.841, 6.744, 14.771], [6.176, 10.554, 14.613], [3.694, 9.186, 13.929], [6.139, 4.606, 17.01], [3.788, 5.452, 16.455], [8.292, 5.967, 13.827], [7.938, 6.212, 16.705], [5.212, 1.346, 11.953], [0.629, 2.389, 14.378], [4.587, 9.631, 16.153], [8.318, 9.769, 16.242], [4.959, 2.606, 18.865], [3.9, 1.368, 16.535], [2.639, 7.799, 16.433], [6.072, 2.383, 15.762], [5.702, 9.814, 12.705]]}, "run_times": ["melt and quench of 2 cells with the learned potential PET-MAD, 64 runs (161 atoms): 2,054 to 5,359 s each on 4 vCPUs (AMD EPYC, Intel Xeon).", "r²SCAN relaxation, 128 runs (161 atoms): 134 to 1,491 s each on 16 vCPUs (AMD EPYC, Intel Xeon).", "HSE06 single point, 4 runs (161 atoms): 350 to 534 s each on 16 vCPUs (AMD EPYC)."]}